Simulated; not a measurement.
{"formula": "CsLiLa2O4", "space_group": "Cmcm", "property": "Bader charges", "method": {"name": "r²SCAN, with Bader's analysis of the density", "program": "our DFT code", "known_error": "In our tests on over 100 crystals, our DFT code's and VASP's mean charges of an element differed by 0.01 e in the median, and by about 0.3 e at most, in perchlorates, where our DFT code's match a calculation with all the electrons."}, "notes": ["A Bader charge is not an oxidation state: in a salt it's usually smaller, and in an alloy it also counts how the atoms share the space.", "Our own script averages the atoms' charges, and gives any maximum of the density on a bond between two like atoms of a non-metal or metalloid to those atoms.", "The remaining notes are on the crystal's structure and ground state.", "The gap in r²SCAN is typically 20 to 30% too narrow, by our tests."], "structure": {"cell": {"a": 3.731, "b": 12.598, "c": 12.106}, "sites": [["Cs", "4c", 0, 0.0993, 0.25], ["Li", "4c", 0, 0.8155, 0.25], ["La", "8f", 0, 0.3665, 0.057], ["O", "4a", 0, 0, 0], ["O", "4c", 0, 0.389, 0.25], ["O", "8f", 0, 0.2458, 0.6002]], "relaxed_in": "r²SCAN", "starting_structure": "a calculated one from the Alexandria database"}, "values": {"mean_charges_e": {"Cs": 0.79, "Li": 0.88, "La": 2.05, "O": -1.44}, "mean_basin_volumes_Å3": {"Cs": 32.6, "Li": 3.1, "La": 19.7, "O": 16.8}}, "ground_state": {"method": "r²SCAN", "program": "our DFT code", "energy_above_hull_meV_per_atom": 0, "magnetic_order": "none"}, "run_times": {"this_property": ["Our DFT code, r²SCAN single point with Bader charges (16 atoms, 180 k-points): 33 s on 4 vCPUs (Intel Xeon)."]}}